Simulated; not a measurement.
{"formula": "C9H10BrIO", "space_group": "P-1", "property": "refractive index and optical absorption", "method": {"name": "r²SCAN+rVV10 by independent particles, moved to HSE06's gap, without excitons, local fields, phonons or spin–orbit coupling", "program": "dft", "known_error": "In our tests on three crystals of molecules or rare-gas atoms the refractive index was 6 to 9% too high, partly because their relaxed cells are denser than the measured ones."}, "notes": ["Local fields, which are strong in a molecule or a molecular ion, would lower the index most along its bonds, and can halve the birefringence, though they hardly changed a carbonate's. If p, d or f levels of I form a band edge, spin–orbit coupling mixes them, which can brighten a weak or forbidden transition, though not one that parity forbids, and can shrink the spread between polarisations.", "The onsets rest on HSE06's gap, which is too narrow in such crystals, and leave out excitons, which lower a real edge and so take back much of that error, or reverse it. In our two tests, that gap lay 0.3 and 0.4 eV above the measured edge of absorption.", "Coordinates of k are in the reciprocal axes of the conventional cell.", "The remaining notes are on the crystal's structure and ground state.", "In a crystal of molecules, the gap in r²SCAN+rVV10 was typically 35 to 45% narrower than by G₀W₀ in our tests."], "values": {"refractive_index_at_long_wavelengths": 1.86, "electronic_permittivity": 3.48, "refractive_index_at_589_nm": 1.92, "refractive_index_at_589_nm_by_polarisation": {"at 60° from a": 1.6, "at 36° from a": 1.94, "at 33° from c": 2.19}, "birefringence_at_long_wavelengths": 0.519, "birefringence_at_589_nm": 0.6, "abbe_number": 19, "onset_of_direct_absorption_at_1_per_μm_eV": 4.06, "onset_above_band_gap_eV": 0.45, "onset_of_direct_absorption_at_10_per_μm_eV": 4.4, "direct_absorption_at_589_nm_per_μm": 0, "efficiency_of_an_ideal_solar_cell_0.5_μm_thick_by_direct_absorption_percent": 0.3}, "structure": {"cell": {"a": 7.931, "b": 8.353, "c": 8.993, "alpha": 106.12, "beta": 90.26, "gamma": 116.7}, "sites": [["C", "2i", 0.0102, 0.3094, 0.3586], ["C", "2i", -0.0077, 0.6365, 0.7741], ["C", "2i", 0.1044, 0.3192, 0.1054], ["C", "2i", 0.1092, 0.212, 0.3731], ["C", "2i", 0.2002, 0.2211, 0.1234], ["C", "2i", 0.2079, 0.1669, 0.2547], ["C", "2i", 0.2411, 0.9151, 0.3379], ["C", "2i", 0.3323, 0.0749, 0.2669], ["C", "2i", 0.473, 0.7753, 0.638], ["H", "2i", 0.0666, 0.658, 0.5483], ["H", "2i", 0.0714, 0.5621, 0.7857], ["H", "2i", 0.1042, 0.3596, 0.0009], ["H", "2i", 0.1122, 0.1728, 0.4779], ["H", "2i", 0.0973, 0.8136, 0.2764], ["H", "2i", 0.234, 0.9715, 0.4615], ["H", "2i", 0.3286, 0.8434, 0.3299], ["H", "2i", 0.3843, 0.8426, 0.6306], ["H", "2i", 0.4019, 0.666, 0.6935], ["H", "2i", 0.5116, 0.2919, 0.4804], ["O", "2i", 0.354, -0.0097, 0.1111], ["I", "2i", 0.3634, 0.1422, 0.9615], ["Br", "2i", 0.3275, 0.3337, 0.7754]], "relaxed_in": "r²SCAN+rVV10", "starting_structure": "a measured one from the Crystallography Open Database"}, "ground_state": {"method": "r²SCAN+rVV10", "program": "dft", "energy_above_hull_meV_per_atom": 214, "magnetic_order": "none"}, "notes_on_the_results": {"notes": ["Every transition is moved up by 0.84 eV, which makes the least direct gap 3.65 eV, as in HSE06. The band gap in HSE06 is 3.62 eV, and without phonons nothing is absorbed between the two.", "The transition across r²SCAN+rVV10's least direct gap, at a point near k = (0.2, 0.46, −0.32), is weak: its Kane energy 2|p|²/m is 0.02 eV, as a mean over polarisations. The first transition at that point whose mean Kane energy is 1 eV or more lies 0.92 eV higher.", "Direct absorption that is under 1 per μm, but can still matter in a thick piece, begins at the least direct gap of 3.65 eV.", "Some polarisation reaches 1 per μm at 3.66 eV, and at 4.46 eV all of them do, a spread of 0.79 eV. The first polarisation lies at 20° from c and the last at 51° from a, 69° apart. In between, the strongest absorption falls back to 0.44 per μm, at 3.92 eV.", "Up to 11 eV, the mean ε₂, smoothed by 0.1 eV, has peaks of 3.7 at 4.7 eV, 4.3 at 5.1 eV, 4.9 at 5.7 eV and 5.0 at 6.3 eV."]}, "run_times": {"this_property": ["HSE06 single point with band energies (44 atoms, 3×3×3 k-mesh, bands at 8 k-points): 34 s on 32 vCPUs (Intel Xeon).", "r²SCAN+rVV10 single point with independent-particle optics (44 atoms, 48 k-points, 192 bands, k·p interpolation between the k-points): 41 s on 16 vCPUs (Intel Xeon).", "r²SCAN+rVV10 single point with independent-particle optics (44 atoms, 48 k-points, 1 k-point for the optics, 65 empty bands): 40 s on 16 vCPUs (Intel Xeon).", "Together these used 40 vCPU-minutes."]}}